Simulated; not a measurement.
{"formula": "Ti3Fe2Ga", "space_group": "P4/mmm", "property": "plasma frequency and Fermi velocity", "method": {"name": "r²SCAN", "program": "The DFT code and BoltzTraP2 26.3.1", "known_error": "In our tests on 28 metals, its plasma frequencies missed the measured ones by 13% in the median and were mostly too high, most of all in the magnets Fe and FeSn, at 1.7 and 2.6 times the measured."}, "notes": ["BoltzTraP2 interpolated the bands from 1936 irreducible k-points. The sums over the Fermi surface are at 300 K, without spin–orbit coupling. The plasma frequency is Drude's, unscreened. All electrons are taken to have one mean free path λ, which isn't calculated. Correlations that make electrons heavier are left out.", "These are the figures of the magnetic order that is given, and can change much with that order.", "The remaining notes are on the crystal's structure and ground state.", "r²SCAN puts the magnetic metals Cr, Fe and Co too low in energy beside many of their compounds, so one that has been made can seem unstable, most of all where that element is among its competing phases.", "r²SCAN can give a metal moments that are too large, or that the real one lacks, and can choose the wrong order."], "caution": "The crystal's structure or ground state is in some doubt; see the notes after the results.", "values": {"plasma_frequency_eV": 3.08, "rms_fermi_velocity_1e5_m_per_s": 3.57, "resistivity_times_mean_free_path_1e-16_ohm_m2": 20.2, "lowest_plasma_frequency_eV": 1.36, "highest_plasma_frequency_eV": 3.65, "resistivity_times_mean_free_path_along_best_axis_1e-16_ohm_m2": 14.7, "resistivity_times_mean_free_path_along_worst_axis_1e-16_ohm_m2": 78.8}, "structure": {"cell": {"a": 3.062, "c": 9.076}, "sites": [["Ti", "1a", 0, 0, 0], ["Ti", "2g", 0, 0, 0.3174], ["Fe", "2h", 0.5, 0.5, 0.1686], ["Ga", "1d", 0.5, 0.5, 0.5]], "relaxed_in": "r²SCAN", "starting_structure": "a calculated one from the Alexandria database"}, "ground_state": {"method": "r²SCAN", "program": "dft", "energy_above_hull_meV_per_atom": 24, "magnetic_order": "antiferromagnetic", "kind_of_order_is_decided_in_this_method": false}, "notes_on_the_results": {"notes": ["The plasma frequency is 3.65 eV in the ab plane and 1.36 along c, with a root mean square of 3.08. On their own k-mesh, these sums have 0.40 states per eV and atom at the Fermi level.", "The resistivity times λ is 14.7 × 10⁻¹⁶ Ω m² in the ab plane and 78.8 along c, with a harmonic mean of 20.2.", "The remaining notes are on the crystal's structure and ground state.", "The magnetic order is undecided, since the lowest states are too close to rank with confidence."]}, "run_times": {"this_property": ["r²SCAN single point with band energies, 13 runs (12 atoms, 512 k-points, spin-polarised): from 18 s (bands at 63 k-points) to 45 s (bands at 320 k-points) on 16 vCPUs (AMD EPYC), summing to 7.3 min.", "BoltzTraP2, band interpolation and Boltzmann transport, 5 runs (12 atoms, 24 bands): from 5 s (63 irreducible k-points) to 33 s (1,936 irreducible k-points) on 4 vCPUs, summing to 73 s.", "Together these used 2.0 vCPU-hours."]}}